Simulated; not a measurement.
{"formula": "Ce5AgSn3", "space_group": "P6_3/mcm", "property": "Mössbauer parameters", "of": {"nucleus": "119Sn"}, "method": {"name": "r²SCAN", "program": "dft", "known_error": "These runs use the DFT code's usual PAW data, as the ground state did."}, "notes": ["The parameters are for atoms at rest. Velocities are for the γ ray of 23.87 keV. The splitting has the sign of eQVzz, for the excited level's tabulated quadrupole moment Q of −132 mb (Stone, IAEA, INDC(NDS)-0833, 2021).", "The hyperfine field rests on the calculated magnetic order, leaves out its orbital and dipolar parts, and isn't given as a value. At Sb in Pd₂MnSb it was 15% too large (Phys. Rev. C 13, OSTI 7362589).", "The isomer shift is against CaSnO₃ or SnO₂, from the density at the nucleus by a straight line that is fitted to the measured shifts of 27 sites. How well it ranks similar crystals hasn't been tested.", "Spin–orbit coupling is left out, which can move the gradients at and beside Ce and Sn. In our tests it moved some heavy elements' by next to nothing, and Bi's in Bi₂Se₃ by over half.", "The gradients are those of the magnetic state, whose order, uneven filling of the orbitals or slight distortion can give a site a gradient or an asymmetry that the structure's symmetry forbids.", "The remaining notes are on the crystal's structure and ground state.", "r²SCAN leaves the 4f electron of trivalent Ce at the Fermi level, which can make an insulator a metal. A partly filled 4f shell has several states in r²SCAN, and a calculation can end in one that is up to 0.1 eV per atom above the lowest.", "r²SCAN can give a metal moments that are too large, or that the real one lacks, and can choose the wrong order."], "structure": {"cell": {"a": 9.652, "c": 6.619}, "sites": [["Ce", "4d", "1/3", "2/3", 0], ["Ce", "6g", 0.2831, 0, 0.25], ["Ag", "2b", 0, 0, 0], ["Sn", "6g", 0.6283, 0, 0.25]], "relaxed_in": "r²SCAN", "starting_structure": "a calculated one from the Materials Project"}, "values": {"sites": {"Sn": {"isomer_shift_mm_per_s": 1.88, "quadrupole_splitting_mm_per_s": 0.29, "Vzz_1e21_V_per_m2": -3.47, "asymmetry": 0.19, "Vzz_axis": "at right angles to c", "contact_hyperfine_field_T": null}}}, "ground_state": {"method": "r²SCAN", "program": "dft", "energy_above_hull_meV_per_atom": 14, "magnetic_order": "ferromagnetic"}, "notes_on_the_results": {"notes": ["At Sn the calculation gives a contact hyperfine field of −13.9 T, counted as positive along the crystal's net spin moment."]}, "run_times": {"this_property": ["r²SCAN single point with electric field gradients, 3 runs (18 atoms, 490 k-points, spin-polarised): 5.0 to 7.0 min each on 16 vCPUs (Intel Xeon), summing to 17 min.", "r²SCAN search for the lowest filling of the orbitals with electric field gradients (18 atoms, 490 k-points, spin-polarised): 16 min on 16 vCPUs (Intel Xeon).", "r²SCAN single point with electric field gradients on a coarser k-mesh as a check, 2 runs (18 atoms, 200 k-points, spin-polarised): 3.7 to 7.6 min each on 4 vCPUs (Intel Xeon).", "r²SCAN single point with electric field gradients on a coarser k-mesh as a check (18 atoms, 200 k-points, spin-polarised): 5.7 min on 16 vCPUs (Intel Xeon).", "r²SCAN search for the lowest filling of the orbitals with electric field gradients on a coarser k-mesh as a check (18 atoms, 200 k-points, spin-polarised): 22 min on 4 vCPUs (Intel Xeon).", "Together these used 13 vCPU-hours."]}}